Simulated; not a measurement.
{"formula": "Ca2Rh3CuSn4", "space_group": "P-4m2", "property": "electric field gradients and quadrupole couplings", "method": {"name": "r²SCAN", "program": "dft", "known_error": "In our tests on 74 crystals, 83 quadrupole couplings of various elements lay typically 10% from the measured ones, and within 25% four times in five, though small ones can be far off."}, "notes": ["The gradients are for atoms at rest. Vzz is the tensor's principal value of largest size. A coupling is the size of eQVzz/h, for the isotope's tabulated quadrupole moment Q (Stone, IAEA, INDC(NDS)-0833, 2021). A site's number counts its element's sites in the structure's order.", "Spin–orbit coupling is left out, which can move the gradients at and beside Sn. In our tests it moved some heavy elements' by next to nothing, and Bi's in Bi₂Se₃ by over half."], "caution": "Some of these results are doubtful; see the notes after them.", "values": {"sites": {"Ca": {"Vzz_1e21_V_per_m2": 0.99, "asymmetry": 0.48, "isotope": "43Ca", "quadrupole_coupling_size_MHz": 0.978, "highest_NQR_line_MHz": 0.205}, "Rh1": {"Vzz_1e21_V_per_m2": 2.21, "asymmetry": 0.0}, "Rh2": {"Vzz_1e21_V_per_m2": -1.13, "asymmetry": 0.4}, "Cu": {"Vzz_1e21_V_per_m2": 2.45, "asymmetry": 0.0, "Vzz_axis": "along c", "isotope": "63Cu", "quadrupole_coupling_size_MHz": 13.0, "highest_NQR_line_MHz": 6.51}, "Sn1": {"Vzz_1e21_V_per_m2": -6.27, "asymmetry": 0.0}, "Sn2": {"Vzz_1e21_V_per_m2": -8.15, "asymmetry": 0.0}, "Sn3": {"Vzz_1e21_V_per_m2": 5.96, "asymmetry": 0.05}}}, "structure": {"cell": {"a": 4.507, "c": 10.541}, "sites": [["Ca", "2g", 0, 0.5, 0.2429], ["Rh", "1a", 0, 0, 0], ["Rh", "2g", 0, 0.5, 0.631], ["Cu", "1b", 0.5, 0.5, 0], ["Sn", "1c", 0.5, 0.5, 0.5], ["Sn", "1d", 0, 0, 0.5], ["Sn", "2g", 0, 0.5, 0.8758]], "relaxed_in": "r²SCAN", "starting_structure": "a calculated one from the Alexandria database"}, "ground_state": {"method": "r²SCAN", "program": "dft", "energy_above_hull_meV_per_atom": 73, "magnetic_order": "none"}, "notes_on_the_results": {"notes": ["By Löwdin's projections, Cu's d orbitals hold 9.75 electrons, and dxy + dx²−y² − (dxz + dyz)/2 − dz² is −0.01, with z along the axis of Vzz. These counts move charge from anions to cations, so they compare only between sites with like neighbours, and to about 0.03 electron. A positive imbalance makes Vzz more positive, but uneven p orbitals, which aren't counted, often outweigh it.", "At Ca, Rh1, Rh2, Sn1, Sn2 and Sn3, a coarser mesh of k-points may change the gradient by up to a quarter, or by 0.04 × 10²¹ V/m² where it is small."]}, "run_times": {"this_property": ["r²SCAN single point with electric field gradients (10 atoms, 1,960 k-points): 40 s on 16 vCPUs (AMD EPYC).", "r²SCAN single point with electric field gradients (10 atoms, 864 k-points): 1.8 min on 4 vCPUs (Intel Xeon).", "r²SCAN single point (10 atoms, 384 k-points): 44 s on 4 vCPUs (AMD EPYC).", "Together these used 21 vCPU-minutes."]}}